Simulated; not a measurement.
{"formula": "Cs2TeI4Cl2", "space_group": "I4/mmm", "property": "band gap", "method": {"name": "HSE06, without phonons or spin–orbit coupling, but for the values that name the coupling", "program": "dft", "known_error": "In our tests on 150 semiconductors to which it gave 1 to 4 eV, HSE06 missed the measured gap by 0.3 eV on average, and was up to about 1 eV too narrow in ionic ones."}, "notes": ["The change that spin–orbit coupling makes to the gap is from HSE06 made self-consistent with it.", "In our tests on 16 gaps under 4 eV, HSE06 with the coupling was 0.2 eV narrower than measured on average, and it can be 1 eV narrower in an ionic crystal.", "Coordinates of k are in the reciprocal axes of the conventional cell."], "values": {"band_gap_eV": 1.92, "gap_type": "indirect", "valence_top_at": "zone-boundary point k = (0.5, 0.5, 0.5)", "conduction_bottom_at": "zone-boundary point k = (0.5, 0, 0.5)", "least_direct_gap_eV": 2.4, "least_direct_gap_at": "zone-boundary point k = (0.5, 0, 0.5)", "band_gap_with_spin_orbit_eV": 1.8, "least_direct_gap_with_spin_orbit_eV": 2.13}, "structure": {"cell": {"a": 8.15, "c": 10.943}, "sites": [["Cs", "4d", 0, 0.5, 0.25], ["Te", "2a", 0, 0, 0], ["I", "8h", 0.2556, 0.2556, 0], ["Cl", "4e", 0, 0, 0.2336]], "relaxed_in": "r²SCAN+rVV10", "starting_structure": "a calculated one from the Open Quantum Materials Database"}, "ground_state": {"method": "r²SCAN+rVV10", "program": "dft", "energy_above_hull_meV_per_atom": 21, "band_gap_eV": 1.58, "band_gap_with_spin_orbit_eV": 1.48, "magnetic_order": "none"}, "notes_on_the_results": {"notes": ["The remaining notes are on the crystal's structure and ground state.", "The crystal's relaxation began in space group I4/m with 9 atoms in the primitive cell, and ended within 0.03 Å of the higher symmetry of space group I4/mmm."]}, "run_times": {"this_property": ["HSE06 single point with band energies, 2 runs (9 atoms): 14 s (3×3×3 k-mesh, bands at 5 k-points) and 19 s (16 k-points, bands at 2 k-points) on 16 vCPUs.", "HSE06+SOC single point with band energies (9 atoms, 16 k-points, bands at 2 k-points): 2.2 min on 16 vCPUs (Intel Xeon).", "Together these used 45 vCPU-minutes."]}}